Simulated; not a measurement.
{"formula": "BaCoCl4", "space_group": "I4_1/amd", "property": "altermagnetism and spin splitting", "method": {"name": "r²SCAN+U+rVV10 (U = 2.3 eV on Co)", "program": "dft", "known_error": "Its classing of a given order agreed with a second analysis for all 137 antiferromagnets in our tests, so it is as sure as the calculated order and structure."}, "notes": ["The remaining notes are on the crystal's structure and ground state.", "In our tests on five chlorides and bromides, the gap in r²SCAN with a U was up to 1.5 eV too narrow.", "r²SCAN+U+rVV10 can choose the wrong magnetic order, or give one to a crystal that really has none."], "structure": {"origin_choice": 2, "cell": {"a": 9.582, "c": 8.218}, "sites": [["Ba", "4a", 0, 0.75, 0.125], ["Co", "4b", 0, 0.25, 0.375], ["Cl", "16h", 0, 0.0675, 0.1987]], "relaxed_in": "r²SCAN+U+rVV10 (U = 2.3 eV on Co)", "starting_structure": "a calculated one from the Alexandria database"}, "values": {"is_altermagnet": false, "largest_spin_moment_within_a_sphere_μB": 2.59}, "ground_state": {"method": "r²SCAN+U+rVV10", "program": "dft", "energy_above_hull_meV_per_atom": 65, "magnetic_order": "antiferromagnetic"}, "notes_on_the_results": {"notes": ["In the calculated order, spins are opposed in all of the Co–Co pairs at 5.21 Å. The real crystal's pattern can be another.", "It isn't an altermagnet, since an inversion takes one spin's atoms to the other's, which makes the two spins' bands the same at every k-point. None of the orders that were searched is one."]}}